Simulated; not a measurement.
{"formula": "Ga5As3S3", "space_group": "Pmm2", "property": "spin–orbit splittings at the band edges", "method": {"name": "r²SCAN with spin–orbit coupling", "program": "dft", "known_error": "In our tests on 11 semiconductors with no atom heavier than tellurium, r²SCAN's split-off energies were typically 5% under the measured ones (in Carrier and Wei, arXiv:cond-mat/0403409), while its gaps are usually too narrow, and its spin splittings have had only one test against measurement (Sakano et al., arXiv:1205.3005)."}, "notes": ["The bands, and so the gap, were made self-consistent with spin–orbit coupling, with no atom moved.", "The remaining notes are on the crystal's structure and ground state.", "The gap in r²SCAN is typically 20 to 30% too narrow, by our tests."], "values": {"r²SCAN_gap_without_the_coupling_eV": 1.3, "r²SCAN_gap_with_the_coupling_eV": 1.29, "valence_top_at": "Γ", "conduction_bottom_at": "Γ", "valence_spin_splitting_meV": 0, "valence_spin_splitting_coefficient_α_eV_Å": 0.22, "conduction_spin_splitting_meV": 0, "conduction_spin_splitting_coefficient_α_eV_Å": "under 0.05"}, "structure": {"cell": {"a": 3.884, "b": 11.606, "c": 5.577}, "sites": [["Ga", "1a", 0, 0, 0], ["Ga", "2g", 0, 0.3454, 0.0274], ["Ga", "2h", 0.5, 0.1748, 0.5042], ["As", "1c", 0.5, 0, 0.2597], ["As", "2g", 0, 0.1767, 0.7627], ["S", "1b", 0, 0.5, 0.7964], ["S", "2h", 0.5, 0.3401, 0.2738]], "relaxed_in": "r²SCAN", "starting_structure": "a calculated one, made by putting other elements into a structure from the Materials Project or the Crystallography Open Database and relaxing it with the learned potential PET-OMat"}, "ground_state": {"method": "r²SCAN", "program": "dft", "energy_above_hull_meV_per_atom": 20, "magnetic_order": "none"}, "notes_on_the_results": {"notes": ["Without the coupling, neither edge is a threefold level that lies clear of the other bands, so no split-off energy is given.", "Spins at the valence edge: the band's two branches lie within 1 meV of each other. Near Γ they part by 2αk, with a linear coefficient α of 0.22 eV Å along [1 0 0] and next to nothing across it. The spins keep mostly to one axis, along [0 1 0]. Their component along it makes up 100% of their squared length, with each direction of k weighted by its splitting squared. Rashba's pattern makes up 46% of the spins' squared length, with the same weights.", "Spins at the conduction edge: the band's two branches lie within 1 meV of each other. Near Γ they have no splitting that is linear in k, or one with a coefficient under 0.05 eV Å. The fit gives about 0.047, which is too small to be resolved here."]}, "run_times": {"this_property": ["r²SCAN+SOC single point with band energies (11 atoms, 32 k-points, with a search for the band edges over many further k-points): 55 s on 16 vCPUs (AMD EPYC)."]}}